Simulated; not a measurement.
{"formula": "ZrMn6Ge5Sb", "space_group": "P-6m2", "property": "Mössbauer parameters", "of": {"nucleus": "121Sb"}, "method": {"name": "r²SCAN", "program": "dft", "known_error": "In our tests its isomer shifts missed 16 measured ones by 0.5 mm/s on average, and its quadrupole couplings missed 83 measured ones of various elements, three of them Sb's, by 10% in the median."}, "notes": ["The parameters are for atoms at rest. Velocities are for the γ ray of 37.13 keV. The coupling is eQVzz, for the ground level's tabulated quadrupole moment Q of −543 mb (Stone, IAEA, INDC(NDS)-0833, 2021).", "The hyperfine field rests on the calculated magnetic order, leaves out its orbital and dipolar parts, and isn't given as a value. At Sb in Pd₂MnSb it was 15% too large (Phys. Rev. C 13, OSTI 7362589).", "The isomer shift is against InSb, from the density at the nucleus by a straight line that is fitted to the measured shifts of 16 sites. In our tests that line put InSb itself at +0.47 mm/s, and not at zero. How well it ranks similar crystals hasn't been tested.", "Spin–orbit coupling is left out, which can move the gradients at and beside Sb. In our tests it moved some heavy elements' by next to nothing, and Bi's in Bi₂Se₃ by over half.", "The gradients are those of the magnetic state, whose order, uneven filling of the orbitals or slight distortion can give a site a gradient or an asymmetry that the structure's symmetry forbids.", "The remaining notes are on the crystal's structure and ground state.", "r²SCAN can give a metal moments that are too large, or that the real one lacks, and can choose the wrong order."], "caution": "The crystal's structure or ground state is in some doubt; see the notes after the results.", "values": {"sites": {"Sb": {"isomer_shift_mm_per_s": 1.09, "quadrupole_coupling_mm_per_s": 10.44, "Vzz_1e21_V_per_m2": -23.8, "asymmetry": 0, "Vzz_axis": "along c", "contact_hyperfine_field_T": null}}}, "structure": {"cell": {"a": 5.161, "c": 8.334}, "sites": [["Zr", "1a", 0, 0, 0], ["Mn", "6n", 0.4981, 0.5019, 0.2435], ["Ge", "1c", "1/3", "2/3", 0], ["Ge", "1d", "1/3", "2/3", 0.5], ["Ge", "1e", "2/3", "1/3", 0], ["Ge", "2g", 0, 0, 0.3332], ["Sb", "1f", "2/3", "1/3", 0.5]], "relaxed_in": "r²SCAN", "starting_structure": "a calculated one, made by putting other elements into a structure from the Materials Project or the Crystallography Open Database and relaxing it with the learned potential PET-OMat"}, "ground_state": {"method": "r²SCAN", "program": "dft", "energy_above_hull_meV_per_atom": 66, "magnetic_order": "antiferromagnetic", "kind_of_order_is_decided_in_this_method": false}, "notes_on_the_results": {"notes": ["At Sb the calculation gives a contact hyperfine field of size 36.2 T.", "By Löwdin's projections, Sb's valence shell holds 1.56 s and 3.38 p electrons, of which the p orbital along the axis of Vzz holds 1.30 electrons, and the two across it 1.04 each on average. These counts move charge from anions to cations, so they compare only between sites with like neighbours, and to about 0.03 electron. In our tests such counts followed large changes of a gradient, but not always those of about 10%. In a few test crystals an s electron was worth about −19 mm/s of shift, and a p electron +1.", "The remaining notes are on the crystal's structure and ground state.", "The magnetic order is undecided, since the lowest states are too close to rank with confidence."]}, "run_times": {"this_property": ["r²SCAN single point with electric field gradients, 2 runs (26 atoms, spin-polarised): 65 s (192 k-points) and 80 s (300 k-points) on 16 vCPUs (AMD EPYC).", "r²SCAN single point (26 atoms, 300 k-points, spin-polarised): 2.3 min on 16 vCPUs (AMD EPYC).", "Together these used 76 vCPU-minutes."]}}